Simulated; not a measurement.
{"formula": "MgHg3S4", "space_group": "P-43m", "property": "point defect", "of": {"defect": "La on Hg's site"}, "method": {"name": "HSE06 supercell at one k-point, with the atoms held where r²SCAN+rVV10 left them after a search in PBEsol, and corrected for its size", "program": "VASP 6.6.1, with our DFT code for the band gap and the permittivities, and pydefect 0.10.1 for the correction"}, "notes": ["Charges from +1 to −1 were calculated, in a supercell of 48 atoms whose images lie 10.1 Å apart. There, at one mean-value k-point, away from Γ, VASP relaxed eleven defect structures with PBEsol, and then, with r²SCAN+rVV10, the best at each charge that the defect held. A relaxation stops, often at its first step in the second functional, once it is predicted to gain under 4 meV more in the first or 8 meV in the second, and that gain is counted. One that runs out of steps may have up to 50 meV left. The size correction (after Kumagai and Oba) uses a static permittivity of 16.6.", "Only the nearest neighbours are listed, so longer bonds may be left out.", "A shallow level's depth isn't the hybrid's own, since the model takes its mass and permittivity from the study in r²SCAN.", "The remaining notes are on the crystal's structure and ground state.", "Without spin–orbit coupling, a narrow gap in r²SCAN+rVV10 of a compound of Sb, Te, Hg or Tl can be too wide as well as too narrow."], "caution": "Some of these results are doubtful; see the notes after them.", "structure": {"cell": {"a": 5.83}, "sites": [["Mg", "1a", 0, 0, 0], ["Hg", "3c", 0, 0.5, 0.5], ["S", "4e", 0.2422, 0.2422, 0.2422]], "relaxed_in": "r²SCAN+rVV10", "starting_structure": "a calculated one from the Alexandria database"}, "values": {"host_band_gap_eV": 1.37, "stable_charges": [1, 0], "transition_levels": [{"charges": "+1/0", "above_valence_band_eV": 1.37, "below_conduction_band_eV": 0.0, "kind": "shallow donor"}]}, "ground_state": {"method": "r²SCAN+rVV10", "program": "our DFT code", "energy_above_hull_meV_per_atom": 54, "magnetic_order": "none"}, "notes_on_the_results": {"notes": ["VASP then ran HSE06 on two of the defect's structures and on the perfect cell, with the atoms held. Those are the states that were stable in r²SCAN or might become so, with any other spin that lay lowest in PBEsol but that neither of the two could hold, and the hybrid hasn't tested any other charge. The valence-band top is the perfect cell's highest level, moved by r²SCAN's step from its k-point to the true top, and the gap of 1.4 eV is HSE06's by our DFT code. These values leave out spin–orbit coupling, which narrows the ground state's gap by 0.03 eV.", "As the Fermi level rises through the gap, the defect's charge goes from +1 to 0. (+1/0) is shallow: no deeper state of its electron was found, and a hydrogen-like model with a calculated band mass of 0.12 free-electron masses binds it by under 0.01 eV. No negative state was found to be stable in the gap.", "Counting from the valence-band top, the study from r²SCAN+rVV10's energies, in the same gap, has (+1/0) shallow, under 0.01 eV from the conduction-band bottom by a hydrogen-like model.", "At a charge of +1, it has 4 S at 2.74 Å, where Hg had 4 S at 2.55 Å.", "In HSE06 some of the charge is in a band at a charge of 0, so that state is left out.", "Where La has a partly filled d or f shell, its levels are less sure, since its structures and spins come from semilocal functionals, and a hybrid too can misplace such a shell. At a charge of −1 the extra electrons spread widely from each of the search's usual starting structures that settled in PBEsol, whose conduction band lies too low. So four distorted starting structures were relaxed again at a k-point where that band lies 0.31 eV higher. The lowest structure that kept those electrons localised was relaxed in r²SCAN+rVV10 at the usual k-point, and kept them there too.", "These further numbers aren't settled. A state at a charge of 0 isn't counted, since some of the charge is in a band. If it is counted, then by HSE06's own states, at +1 and 0, (+1/0) lies 1.27 eV inside the conduction band. The energy of so spread an electron depends on the cell. At its one k-point, the perfect crystal's lowest empty level lies 1.48 eV above the conduction-band bottom, and the electron gains up to 0.11 eV by exchange with itself."], "on_the_method": {"known_error": "Twenty donors' levels were 0.13 eV from measured ones on average, but the eight deeper than 0.1 eV were 0.3 off and the worst 1.2."}}, "run_times": {"this_property": ["Our DFT code, r²SCAN single point, 2 runs (8 atoms): 7 s (54 k-points) and 13 s (256 k-points) on 4 vCPUs (Intel Xeon).", "Our DFT code, r²SCAN single point with band energies, 2 runs (8 atoms, 108 k-points): 5 s (bands at 3 k-points) and 9 s (bands at 51 k-points) on 4 vCPUs.", "Our DFT code, HSE06 single point (8 atoms, 5×5×5 k-mesh): 22 s on 16 vCPUs (AMD EPYC).", "Our DFT code, r²SCAN single point with band energies (8 atoms, 5×5×5 k-mesh, bands at 4 k-points): 6 s on 4 vCPUs (AMD EPYC).", "Our DFT code, r²SCAN DFPT Γ-point phonons, permittivity and Born charges with their ground state (8 atoms, 108 k-points, 9×9×9 k-mesh for the density and further k-points of its own for the field's response): 50 s on 16 vCPUs (AMD EPYC).", "pydefect, finite-size charge corrections, 15 runs: 1 to 3 s each on 4 vCPUs, summing to 34 s.", "Its runs, timed or not, include those on the perfect crystal, and the semilocal search for the defect's structures."]}}